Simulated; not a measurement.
{"formula": "KCu2NbSe4", "space_group": "Ama2", "property": "point defect", "of": {"defect": "Se vacancy", "site": ["Se", "4b", 0.25, 0.2868, 0.4904]}, "method": {"name": "DD-RSH-CAM supercell at one k-point, with the atoms held where r²SCAN+rVV10 left them after a search in PBEsol, and corrected for its size", "program": "VASP 6.6.1, with our DFT code for the band gap and the permittivities, our DFT code for the step to the valence-band top, and pydefect 0.10.1 for the correction", "known_error": "Seven anion vacancies' levels were 0.2 eV from measured ones on average. Any check of this hybrid's levels against measurement, here or in the notes, used r²SCAN's step from the supercell's highest filled level to the valence-band top. None was repeated with the hybrid's own step, which is used here. That step is calculated in our DFT code, and is taken to be the same in VASP."}, "notes": ["The remaining notes are on the crystal's structure and ground state.", "r²SCAN+rVV10 puts Cu's and Ag's filled d levels too high, so such a compound's gap is typically 0.6 to 1.1 eV too narrow, and can close."], "caution": "Some of these results are doubtful; see the notes after them.", "values": {"host_band_gap_eV": 2.73, "stable_charges": [1, 0, -1], "further_charges_may_be_stable": true, "transition_levels": [{"charges": "+1/0", "above_valence_band_eV": 1.33, "below_conduction_band_eV": 1.4}, {"charges": "0/-1", "above_valence_band_eV": 2.59, "below_conduction_band_eV": 0.14}]}, "structure": {"cell": {"a": 7.62, "b": 18.814, "c": 5.639}, "sites": [["K", "4b", 0.25, 0.1822, 0], ["Cu", "4a", 0, 0, 0.2634], ["Cu", "4b", 0.25, 0.3929, 0.2453], ["Nb", "4b", 0.25, 0.3895, 0.7454], ["Se", "4b", 0.25, 0.2868, 0.4904], ["Se", "4b", 0.25, 0.4972, 0.4972], ["Se", "8c", 0.0089, 0.1076, 0.4964]], "relaxed_in": "r²SCAN+rVV10", "starting_structure": "a measured one from the Crystallography Open Database"}, "ground_state": {"method": "r²SCAN+rVV10", "program": "our DFT code", "energy_above_hull_meV_per_atom": 0, "magnetic_order": "none"}, "notes_on_the_results": {"notes": ["Charges from +2 to −2 were calculated, in a supercell of 48 atoms whose images lie 9.5 Å apart. There, at one mean-value k-point, away from Γ, VASP relaxed twelve defect structures with PBEsol, and then, with r²SCAN+rVV10, the best at each charge that the defect held. A relaxation stops, often at its first step in the second functional, once it is predicted to gain under 4 meV more in the first or 8 meV in the second, and that gain is counted. One that runs out of steps may have up to 50 meV left. The size correction (after Kumagai and Oba) uses a static permittivity of 8.4 to 14.1 by axis. Of three sites it is on the one that is lowest at a charge of +2, by 0.27 and 0.46 eV in PBEsol. Its other charges were started only there, and on another site its levels may differ.", "VASP then ran DD-RSH-CAM on four of the defect's structures and on the perfect cell, with the atoms held. Those are the states that were stable in r²SCAN or might become so, and the hybrid hasn't tested any other charge. The valence-band top is the perfect cell's highest level, moved by DD-RSH-CAM's own step from its k-point to the true top, and the gap of 2.7 eV is DD-RSH-CAM's by our DFT code. The step from the perfect cell's highest filled level to the valence-band top is 0.24 eV, by two DD-RSH-CAM runs in our DFT code on r²SCAN+rVV10's structures: the perfect supercell at its one k-point, and the crystal's own cell on a k-mesh. Having only one k-point shifts that level, usually downwards through the exact exchange, and counting the step from it cancels that error. DD-RSH-CAM's share of exact exchange falls from 100% at short range to 17% at long range, which is the inverse of the crystal's electronic permittivity, and is half way between at 0.4 Å. Where a band edge is made of d levels whose shell isn't full, DD-RSH-CAM's gap can be far too wide: by 1 to 3 eV in the monoxides from MnO to NiO (Liu et al., 2020, J. Phys.: Condens. Matter 32, 015502). In our tests it is 0.7 eV too wide in TiO₂, whose shell is empty, and in LiCoO₂, whose cobalt has no moment, it is 6.5 eV where HSE06 gives 4.2. In our tests DD-RSH-CAM gives Cu₂O its measured gap, but makes those of CuCl, CuBr and CuI 0.5 to 0.8 eV too wide.", "As the Fermi level rises through the gap, the defect's charge seems to go from +1 to 0, then −1. (+1/0) lies 1.33 eV above the valence-band top and 1.40 eV below the conduction-band bottom. (0/−1) lies 2.59 eV above the valence-band top and 0.14 eV below the conduction-band bottom.", "At a charge of +1, with one unpaired electron and 82% of the atoms' spin on one Nb, its nearest Nb (at first 2.41 Å away) moves about 0.05 Å outwards, and its nearest Cu (at first 2.43 Å away) moves about 0.5 Å outwards. At a charge of 0, its nearest Nb (at first 2.41 Å away) moves about 0.05 Å outwards, and its nearest Cu (at first 2.43 Å away) moves about 0.3 Å inwards. At a charge of −1, with one unpaired electron and 73% of the atoms' spin on one Nb, its nearest Nb (at first 2.41 Å away) moves by under 0.05 Å on average, and its nearest Cu (at first 2.43 Å away) moves about 0.3 Å inwards.", "At a charge of 0, DD-RSH-CAM leaves a force of 1.0 eV/Å, net of any in the perfect cell, on an atom, so that state might gain up to some tenths of an eV by relaxing.", "The study in r²SCAN has these doubts, which the hybrid hasn't tested. A separate search, for the crystal's doping limits, found this defect lower, with a formation energy at the valence-band top of 4.61 eV at a charge of −1, though perhaps on another site. So a stable charge or a level may be missing or wrong here."]}, "run_times": {"this_property": ["Our DFT code, r²SCAN DFPT permittivity and Born charges with their ground state (16 atoms, 48 k-points, further k-points of its own for the field's response): 5 s on one H100 GPU.", "Our DFT code, RPA@r²SCAN dielectric matrix at one q-point with its ground state (16 atoms, 3 k-points, 1,686 empty bands, 150 eV screening cutoff): 1.7 min on 16 vCPUs (Intel Xeon).", "Our DFT code, DD-RSH-CAM single point (16 atoms, 36 k-points): 4.3 min on 16 vCPUs (AMD EPYC).", "Our DFT code, DD-RSH-CAM's screened stand-in single point with band energies (16 atoms, 36 k-points, bands at 3 k-points): 6.0 min on 16 vCPUs (AMD EPYC).", "Our DFT code, r²SCAN single point, 2 runs (16 atoms): 21 s (24 k-points) and 43 s (120 k-points) on 4 vCPUs (AMD EPYC).", "Our DFT code, r²SCAN single point with band energies (16 atoms, 24 k-points, bands at 50 k-points): 20 s on 16 vCPUs (AMD EPYC).", "Our DFT code, r²SCAN single point with band energies (16 atoms, 24 k-points, bands at 18 k-points): 38 s on 4 vCPUs (AMD EPYC).", "Our DFT code, HSE06 single point with band energies (16 atoms, 36 k-points, bands at 3 k-points): 4.2 min on 16 vCPUs (AMD EPYC).", "Our DFT code, r²SCAN single point with band energies (16 atoms, 48 k-points, bands at 4 k-points): 33 s on 4 vCPUs (Intel Xeon).", "Our DFT code, r²SCAN DFPT Γ-point phonons, permittivity and Born charges with their ground state (16 atoms, 48 k-points, further k-points of its own for the field's response): 1.9 min on 16 vCPUs (AMD EPYC).", "Our DFT code, r²SCAN DFPT Γ-point phonons with their ground state (16 atoms, 162 k-points): 2.4 min on 16 vCPUs (AMD EPYC).", "pydefect, finite-size charge corrections, 16 runs: 2 to 4 s each on 4 vCPUs (AMD EPYC), summing to 48 s.", "Our DFT code, DD-RSH-CAM single point of the perfect supercell for the step to the valence-band top (48 atoms, 1 k-point): 50 s on 16 vCPUs (Intel Xeon).", "Our DFT code, DD-RSH-CAM single point with band edges for the step to the valence-band top (16 atoms, 60 k-points): 2.1 min on 16 vCPUs (Intel Xeon).", "Its runs, timed or not, include those on the perfect crystal, and the semilocal search for the defect's structures."]}}